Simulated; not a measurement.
{"formula": "C6H7N3O", "space_group": "C2/c", "property": "Bader charges", "method": {"name": "r²SCAN+rVV10, with Bader's analysis of the density", "program": "our DFT code", "known_error": "In our tests on over 100 crystals, our DFT code's and VASP's mean charges of an element differed by 0.01 e in the median, and by about 0.3 e at most, in perchlorates, where our DFT code's match a calculation with all the electrons."}, "notes": ["Sites are numbered by element in the order of the structure's list, and are given only where an element's atoms differ by 0.05 e or more.", "A Bader charge is not an oxidation state: in a salt it's usually smaller, and in an alloy it also counts how the atoms share the space.", "Our own script averages the atoms' charges, and gives any maximum of the density on a bond between two like atoms of a non-metal or metalloid to those atoms.", "The remaining notes are on the crystal's structure and ground state.", "In a crystal of molecules, the gap in r²SCAN+rVV10 was typically 35 to 45% narrower than by G₀W₀ in our tests."], "structure": {"cell": {"a": 18.933, "b": 3.674, "c": 17.704, "beta": 107.37}, "sites": [["C", "8f", 0.0578, 0.1358, 0.4098], ["C", "8f", 0.1167, -0.0016, 0.3766], ["C", "8f", 0.1528, 0.265, 0.7772], ["C", "8f", 0.1891, 0.0167, 0.4254], ["C", "8f", 0.2271, 0.2516, 0.8218], ["C", "8f", 0.2458, 0.1051, 0.8973], ["H", "8f", 0.0244, -0.008, 0.1914], ["H", "8f", 0.0484, 0.413, 0.0678], ["H", "8f", 0.0871, 0.0207, 0.0788], ["H", "8f", 0.1363, 0.3838, 0.7182], ["H", "8f", 0.1987, 0.1275, 0.484], ["H", "8f", 0.1968, 0.4136, 0.0668], ["H", "8f", 0.2305, 0.1466, 0.2022], ["O", "8f", 0.0743, 0.2879, 0.4754], ["N", "8f", 0.0121, 0.0829, 0.1345], ["N", "8f", 0.0712, 0.2221, 0.1101], ["N", "8f", 0.0981, 0.1386, 0.8032]], "relaxed_in": "r²SCAN+rVV10", "starting_structure": "a measured one from the Crystallography Open Database"}, "values": {"mean_charges_e": {"C": 0.42, "H": 0.24, "O": -1.26, "N": -0.99}, "charges_of_unlike_sites_e": {"C1": 1.52, "C2": 0.56, "C3": 0.53, "C4": -0.02, "C5": -0.04, "C6": -0.04, "H1": 0.5, "H2": 0.44, "H3": 0.42, "H4": 0.1, "H5": 0.09, "H6": 0.09, "H7": 0.08, "N1": -0.94, "N2": -0.72, "N3": -1.3}, "mean_basin_volumes_Å3": {"C": 9.1, "H": 4.6, "O": 16.8, "N": 14.5}}, "ground_state": {"method": "r²SCAN+rVV10", "program": "our DFT code", "energy_above_hull_meV_per_atom": 228, "magnetic_order": "none"}, "notes_on_the_results": {"notes": ["The remaining notes are on the crystal's structure and ground state.", "Its volume ends 9% smaller than in the measured structure from which it began. The calculation leaves out thermal and zero-point expansion."]}, "run_times": {"this_property": ["Our DFT code, r²SCAN+rVV10 single point with Bader charges (68 atoms, 80 k-points): 43 s on 16 vCPUs (Intel Xeon)."]}}